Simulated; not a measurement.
{"formula": "Ti2Pd9Pt", "space_group": "P4/mmm", "property": "Bader charges", "method": {"name": "r²SCAN, with Bader's analysis of the density", "program": "our DFT code", "known_error": "In our tests on over 100 crystals, our DFT code's and VASP's mean charges of an element differed by 0.01 e in the median, and by about 0.3 e at most, in perchlorates, where our DFT code's match a calculation with all the electrons."}, "notes": ["Sites are numbered by element in the order of the structure's list, and are given only where an element's atoms differ by 0.05 e or more.", "A Bader charge is not an oxidation state: in a salt it's usually smaller, and in an alloy it also counts how the atoms share the space.", "Our own script averages the atoms' charges, and gives any maximum of the density on a bond between two like atoms of a non-metal or metalloid to those atoms.", "Electrons between the atoms, as in an electride, count as an atom's unless the density has a maximum there.", "The values leave out spin–orbit coupling."], "values": {"mean_charges_e": {"Ti": 1.59, "Pd": -0.32, "Pt": -0.31}, "charges_of_unlike_sites_e": {"Pd1": 0.02, "Pd2": -0.49, "Pd3": -0.46, "Pd4": -0.25}, "mean_basin_volumes_Å3": {"Ti": 9.5, "Pd": 15.8, "Pt": 17.6}}, "structure": {"cell": {"a": 3.9, "c": 11.732}, "sites": [["Ti", "2g", 0, 0, 0.3296], ["Pd", "1c", 0.5, 0.5, 0], ["Pd", "2e", 0, 0.5, 0.5], ["Pd", "2h", 0.5, 0.5, 0.3368], ["Pd", "4i", 0, 0.5, 0.1743], ["Pt", "1a", 0, 0, 0]], "relaxed_in": "r²SCAN", "starting_structure": "a calculated one from the Alexandria database"}, "ground_state": {"method": "r²SCAN", "program": "our DFT code", "energy_above_hull_meV_per_atom": 48, "magnetic_order": "none"}, "run_times": {"this_property": ["Our DFT code, r²SCAN single point with Bader charges (12 atoms, 486 k-points): 34 s on 4 vCPUs (AMD EPYC)."]}}